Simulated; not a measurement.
{"material": "TaN on BAs(001)", "family": "semiconductors under one contact", "design": {"semiconductor": "BAs", "face": "(001)", "contact": "TaN"}, "name": "TaN on BAs(001)", "semiconductor": "BAs", "semiconductor_face": "(001)", "contact": "TaN", "contact_structure": "rock salt", "contact_space_group": "Fm-3m", "spin": "none, so any magnetic order is left out", "terminating_element": null, "segregated_element": null, "method": "Periodic cells of alternating semiconductor and contact, each with two interfaces and its own orientation of the contact, which takes the strain. The learned potential PET-MAD chose each cell's endings and arrangement. Our DFT code then relaxed all but the semiconductor's middle in r²SCAN (PAW, 480 eV). A barrier joins r²SCAN's Fermi level to the bulk's HSE06 band edges through the electrostatic potential in that middle, with spin–orbit coupling in the valence edge. It and the interface energy are means of the cell's two interfaces. The interface energy is against the bulk semiconductor and a bulk supercell of the strained contact that is free to distort, at the chemical potentials given, which are in the middle of any range that is left free, and against the pure element for any added atoms. That supercell has the area in which the cell was searched, and is at least 8 Å thick. The interface energy with no reservoir has each cell at the potentials that favour it least, of those that the two crystals allow. A relaxation has settled once its forces are under 0.12 eV/Å and the next step promises under 0.03 eV, or once they are under 0.35 eV/Å and two steps have gained under 0.03 eV.", "check_against_measurements": {"summary": "The calculated electron barriers were compared with 84 published values, for cleanly laid metals and a few silicides on 16 semiconductors, and their difference between two semiconductors under one contact was 0.42 eV off (root mean square), or 0.38 eV without two partly finished cases. Diamond, SiC, GaN and ZnO were then set aside, as their barriers had been 0.6 to 1.2 eV off in separate checks of changing the contact, and on the other eleven it was 0.30 eV off, against 0.58 eV for predicting none, with barriers that were 0.16 eV too low on average, and nearly 0.4 eV on ZnS, ZnTe and CdTe. The difference between two contacts on one III–V crystal was worse than predicting none, and so was that between two nitrides or other such compounds on Si or Ge. On Ge, counting a later comparison, six of the seven contacts that were calculated under 0.35 eV measure 0.49 to 0.60. The ordered alloys, InAs, GaSb, AlSb, AlP, BP, BAs, BeTe, CdSe, the polar faces of CdS, compound contacts on any of these but Si and Ge, hole barriers, interface energies and the effect of changing the face are unchecked.", "properties": {"electron barrier": {"bar": "missed, with an error in a change of 0.42 eV, against a bar of 0.40 and 1.50 for predicting no change, once two partly finished cases are counted", "least_change_taken_as_resolved": "0.45 eV"}}, "failed": {"a barrier's change between two contacts on one III–V crystal": "an error in a change of 0.22 eV, against a bar of 0.40 and 0.17 for predicting no change", "a barrier's change between two nitrides or other such compounds on Si or Ge": "an error in a change of 0.36 eV, against a bar of 0.40 and 0.26 for predicting no change"}}, "notes": ["with one cell, the barrier is that of the arrangement found, and another search could give a different one", "arsenic's chemical potential is against its layers as r²SCAN relaxed them, which lie much further apart than in grey arsenic", "every interface is clean and at 0 K; the search lets the outer 3 to 4 Å of each crystal mix, which for a reactive metal can take up most or all of the contact, as that may be only 11 Å thick", "the search is short and can miss the lowest arrangement, and the barriers have no image lowering or band bending", "the k-mesh is shifted to leave out the zone's centre, so states at a band's very edge aren't sampled; a negative barrier means that the Fermi level lies in the band, and its size is rough", "VASP supplied the band edges' small steps from the k-mesh to the true extrema, and the spin–orbit shift"], "caution": "Some of these results are doubtful; see the notes after them.", "electron_barrier_eV": 1.24, "hole_barrier_eV": 0.53, "hse06_band_gap_eV": 1.76, "interface_energy_J_per_m2": 0.58, "interface_energy_with_no_reservoir_J_per_m2": 0.99, "values_are": "means over the cells", "cells_without_a_result": 0, "barrier_standard_error_eV": 0.14, "barrier_standard_error_is": "from the 0.14 eV by which such a contact's cells usually scatter", "chemical_potentials_against_the_elements_eV": {"B": -0.1, "As": -0.1, "Ta": -0.96, "N": -0.96}, "cells": [{"contact_face": "(100)", "contact_strains_percent": [-2.6, -2.6], "area_angstrom2": 45.8, "formula": "As36B32N30Ta28", "electron_barrier_eV": 1.24, "hole_barrier_eV": 0.53, "interface_energy_J_per_m2": 0.58, "k_mesh": [4, 4, 1], "largest_force_eV_per_angstrom": 0.151, "relaxation_settled": true, "thickest_mixed_layer_angstrom": 0.0, "contact_atoms": 58, "contact_atoms_over_3.6_angstrom_from_the_semiconductors": 40, "structure_from_the_learned_potential": {"lattice_angstrom": [[6.769, 0.0, 0.0], [0.0, 6.769, 0.0], [2.473, 0.781, 35.735]], "species": ["N", "N", "N", "N", "Ta", "Ta", "Ta", "Ta", "Ta", "N", "N", "N", "N", "Ta", "Ta", "N", "N", "Ta", "Ta", "As", "As", "As", "As", "B", "B", "B", "B", "As", "As", "As", "As", "B", "B", "B", "B", "As", "As", "As", "As", "B", "B", "B", "B", "As", "As", "As", "As", "B", "B", "B", "B", "As", "As", "As", "As", "B", "B", "B", "B", "As", "As", "As", "As", "B", "B", "B", "B", "As", "As", "As", "As", "B", "B", "B", "B", "As", "As", "As", "As", "B", "B", "B", "B", "As", "As", "As", "As", "Ta", "Ta", "N", "N", "Ta", "Ta", "N", "N", "N", "N", "Ta", "Ta", "Ta", "Ta", "Ta", "N", "N", "N", "N", "N", "N", "N", "N", "N", "Ta", "Ta", "Ta", "Ta", "Ta", "N", "N", "N", "N", "N", "Ta", "Ta", "Ta", "Ta", "Ta"], "cartesian_positions_angstrom": [[6.479, 6.547, -14.011], [2.384, 1.154, -13.986], [3.814, 5.218, -13.964], [5.132, 2.482, -14.011], [0.381, 1.841, -13.78], [5.779, 4.484, -13.682], [1.798, 5.888, -13.698], [4.41, 0.493, -13.657], [3.122, 3.168, -13.638], [1.081, 3.869, -14.014], [0.401, 1.757, -11.766], [4.586, 0.337, -11.596], [5.836, 4.606, -11.662], [3.631, 5.104, -11.642], [2.606, 1.206, -11.624], [1.6, 5.901, -11.592], [2.73, 3.241, -11.485], [0.696, 3.621, -10.942], [6.518, 6.676, -11.016], [6.772, 1.713, -9.05], [3.299, 1.21, -8.99], [3.432, 5.446, -8.951], [0.056, 5.147, -8.902], [5.046, 1.66, -7.85], [1.669, 1.612, -7.765], [5.089, 5.105, -7.756], [1.745, 5.129, -7.738], [5.038, 3.363, -6.645], [1.722, 3.363, -6.626], [5.118, 0.014, -6.553], [1.674, -0.003, -6.496], [3.384, 3.378, -5.395], [3.402, 6.778, -5.371], [-0.007, 3.37, -5.437], [-0.002, 6.771, -5.329], [3.388, 5.069, -4.193], [3.389, 1.699, -4.184], [-0.005, 5.059, -4.194], [-0.0, 1.7, -4.184], [5.077, 1.692, -2.992], [5.077, 5.077, -2.992], [1.692, 1.692, -2.992], [1.692, 5.077, -2.992], [5.077, 3.384, -1.795], [5.077, 6.769, -1.795], [1.692, 3.384, -1.795], [1.692, 6.769, -1.795], [0.0, 6.769, -0.598], [0.0, 3.384, -0.598], [3.384, 6.769, -0.598], [3.384, 3.384, -0.598], [0.0, 1.692, 0.598], [0.0, 5.077, 0.598], [3.384, 1.692, 0.598], [3.384, 5.077, 0.598], [1.692, 5.077, 1.795], [1.692, 1.692, 1.795], [5.077, 5.077, 1.795], [5.077, 1.692, 1.795], [1.692, 6.769, 2.992], [1.692, 3.384, 2.992], [5.077, 6.769, 2.992], [5.077, 3.384, 2.992], [3.389, 3.381, 4.188], [3.393, 6.76, 4.184], [-0.008, 3.387, 4.197], [-0.012, 6.766, 4.186], [3.397, 5.072, 5.384], [3.394, 1.683, 5.374], [-0.026, 5.087, 5.394], [-0.013, 1.684, 5.387], [1.689, 5.069, 6.529], [1.7, 1.673, 6.556], [5.066, 1.687, 6.599], [5.06, 5.082, 6.639], [1.7, 3.394, 7.702], [1.71, 6.726, 7.744], [5.061, 3.356, 7.82], [5.064, 0.033, 7.843], [0.054, 3.322, 8.944], [0.036, 6.755, 8.959], [3.316, 3.402, 8.969], [3.351, 0.029, 9.047], [0.069, 5.015, 10.098], [0.386, 1.639, 10.152], [2.911, 1.778, 10.188], [3.392, 5.076, 10.238], [1.591, 5.301, 12.211], [5.291, 4.362, 12.126], [4.95, 2.32, 12.682], [0.843, 3.439, 12.792], [2.91, 2.435, 12.837], [0.035, 1.417, 12.846], [6.308, 5.982, 12.86], [2.037, 0.461, 12.803], [3.438, 4.648, 12.941], [5.598, 3.941, 15.265], [4.882, 1.93, 14.84], [0.831, 3.228, 14.895], [2.207, 0.61, 14.86], [6.192, 5.992, 14.877], [3.584, 4.63, 14.955], [4.2, 6.67, 15.221], [0.153, 1.2, 15.168], [2.858, 2.642, 15.177], [1.502, 5.312, 15.208], [6.226, 5.983, 17.203], [3.529, 4.642, 17.211], [0.842, 3.272, 17.18], [4.898, 1.928, 17.124], [2.181, 0.576, 17.162], [2.872, 2.593, 17.476], [0.154, 1.236, 17.483], [4.213, 6.686, 17.473], [1.492, 5.318, 17.454], [5.566, 3.947, 17.485], [4.218, 6.66, 19.766], [1.52, 5.294, 19.756], [5.567, 3.974, 19.837], [2.842, 2.598, 19.714], [0.158, 1.255, 19.776], [0.808, 3.286, 19.467], [4.898, 1.933, 19.457], [2.174, 0.554, 19.477], [6.259, 5.992, 19.471], [3.55, 4.624, 19.471]]}, "structure_relaxed_in_r2scan": {"lattice_angstrom": [[6.769, 0.0, 0.0], [0.0, 6.769, 0.0], [2.515, 0.802, 35.953]], "species": ["N", "N", "N", "N", "Ta", "Ta", "Ta", "Ta", "Ta", "N", "N", "N", "N", "Ta", "Ta", "N", "N", "Ta", "Ta", "As", "As", "As", "As", "B", "B", "B", "B", "As", "As", "As", "As", "B", "B", "B", "B", "As", "As", "As", "As", "B", "B", "B", "B", "As", "As", "As", "As", "B", "B", "B", "B", "As", "As", "As", "As", "B", "B", "B", "B", "As", "As", "As", "As", "B", "B", "B", "B", "As", "As", "As", "As", "B", "B", "B", "B", "As", "As", "As", "As", "B", "B", "B", "B", "As", "As", "As", "As", "Ta", "Ta", "N", "N", "Ta", "Ta", "N", "N", "N", "N", "Ta", "Ta", "Ta", "Ta", "Ta", "N", "N", "N", "N", "N", "N", "N", "N", "N", "Ta", "Ta", "Ta", "Ta", "Ta", "N", "N", "N", "N", "N", "Ta", "Ta", "Ta", "Ta", "Ta"], "cartesian_positions_angstrom": [[6.469, 6.578, -14.003], [2.39, 1.166, -14.137], [3.79, 5.269, -14.042], [5.125, 2.53, -14.08], [0.401, 1.841, -13.867], [5.723, 4.557, -13.756], [1.802, 5.901, -13.732], [4.393, 0.56, -13.669], [3.092, 3.214, -13.726], [1.044, 3.893, -14.048], [0.425, 1.747, -11.862], [4.649, 0.367, -11.613], [5.904, 4.594, -11.703], [3.714, 5.086, -11.749], [2.654, 1.235, -11.656], [1.607, 6.054, -11.696], [2.592, 3.314, -11.555], [0.629, 3.559, -10.892], [6.524, 6.676, -10.995], [6.766, 1.688, -9.044], [3.3, 1.239, -8.994], [3.434, 5.442, -8.978], [0.048, 5.119, -8.896], [5.048, 1.667, -7.859], [1.667, 1.62, -7.78], [5.086, 5.11, -7.767], [1.748, 5.13, -7.758], [5.035, 3.372, -6.639], [1.718, 3.371, -6.629], [5.113, 0.016, -6.563], [1.677, -0.002, -6.515], [3.382, 3.376, -5.395], [3.4, 6.784, -5.377], [-0.007, 3.374, -5.439], [-0.001, 6.77, -5.34], [3.387, 5.078, -4.196], [3.388, 1.695, -4.182], [-0.007, 5.058, -4.195], [0.001, 1.704, -4.188], [5.077, 1.692, -2.992], [5.077, 5.077, -2.992], [1.692, 1.692, -2.992], [1.692, 5.077, -2.992], [5.077, 3.384, -1.795], [5.077, 6.769, -1.795], [1.692, 3.384, -1.795], [1.692, 6.769, -1.795], [0.0, 6.769, -0.598], [0.0, 3.384, -0.598], [3.384, 6.769, -0.598], [3.384, 3.384, -0.598], [0.0, 1.692, 0.598], [0.0, 5.077, 0.598], [3.384, 1.692, 0.598], [3.384, 5.077, 0.598], [1.692, 5.077, 1.795], [1.692, 1.692, 1.795], [5.077, 5.077, 1.795], [5.077, 1.692, 1.795], [1.692, 6.769, 2.992], [1.692, 3.384, 2.992], [5.077, 6.769, 2.992], [5.077, 3.384, 2.992], [3.392, 3.38, 4.187], [3.394, 6.764, 4.186], [-0.007, 3.384, 4.196], [-0.01, 6.771, 4.189], [3.397, 5.073, 5.384], [3.387, 1.685, 5.38], [-0.019, 5.086, 5.392], [0.0, 1.689, 5.395], [1.693, 5.076, 6.536], [1.706, 1.677, 6.575], [5.068, 1.694, 6.593], [5.068, 5.081, 6.637], [1.69, 3.399, 7.714], [1.709, 6.732, 7.759], [5.061, 3.357, 7.828], [5.067, 0.041, 7.836], [0.051, 3.328, 8.958], [0.037, 6.761, 8.966], [3.311, 3.407, 8.977], [3.361, 0.031, 9.052], [0.039, 5.029, 10.097], [0.371, 1.642, 10.179], [2.937, 1.775, 10.194], [3.371, 5.082, 10.232], [1.607, 5.329, 12.2], [5.233, 4.466, 12.086], [5.037, 2.51, 12.756], [1.022, 3.46, 12.923], [2.951, 2.415, 12.873], [0.023, 1.359, 12.953], [6.311, 5.932, 12.905], [2.072, 0.432, 12.813], [3.443, 4.669, 13.07], [5.608, 4.027, 15.273], [4.929, 1.98, 14.935], [0.842, 3.274, 14.945], [2.278, 0.667, 14.876], [6.266, 6.119, 14.966], [3.565, 4.68, 15.066], [4.24, 6.71, 15.294], [0.22, 1.282, 15.251], [2.877, 2.687, 15.289], [1.523, 5.371, 15.218], [6.265, 6.05, 17.198], [3.559, 4.689, 17.278], [0.884, 3.334, 17.209], [4.928, 1.996, 17.138], [2.204, 0.64, 17.173], [2.896, 2.636, 17.64], [0.179, 1.315, 17.622], [4.24, 6.743, 17.572], [1.527, 5.389, 17.578], [5.606, 4.008, 17.565], [4.248, 6.731, 19.955], [1.539, 5.358, 19.956], [5.588, 4.026, 20.016], [2.886, 2.664, 19.89], [0.182, 1.294, 19.981], [0.828, 3.345, 19.584], [4.939, 1.986, 19.546], [2.206, 0.62, 19.589], [6.277, 6.041, 19.516], [3.578, 4.699, 19.568]]}}], "notes_on_the_results": {"notes": ["in cell 1 the two interfaces together are rich in the semiconductor's anions, as the search could choose among a face's endings and add atoms; a real contact with fewer to draw on could have another barrier", "at this strain the contact's ideal crystal is unstable, and distorts in the cell as it does in the bulk; the interface energy is rough, since a thin film needn't distort just as that bulk does, and each 0.03 eV an atom between them is worth about 0.3 J/m², or 52% of the interface energy", "the search could add or remove atoms at the chemical potentials given, as if from a reservoir, and the interface energy includes what that gained; had the two crystals been their only source, with pure elements left over, the same cells would give 0.99 J/m², or less if those elements reacted in turn"]}, "run_times": ["structure search with the learned potential PET-MAD (126 atoms): 414 s on 16 vCPUs (Intel Xeon).", "r²SCAN relaxation in our DFT code (126 atoms): 166 s on 16 vCPUs (AMD EPYC).", "r²SCAN single point in our DFT code (126 atoms): 377 s on 16 vCPUs (AMD EPYC).", "relaxation of the strained bulk contact with the learned potential PET-MAD (2 atoms): 23 s on 4 vCPUs (Intel Xeon).", "relaxations of a shaken bulk supercell with the learned potential PET-MAD (40 atoms): 40 s on 16 vCPUs (AMD EPYC).", "r²SCAN relaxation of a bulk supercell of the contact in our DFT code (40 atoms): 117 s on 16 vCPUs (AMD EPYC).", "r²SCAN single point of a bulk supercell of the contact in our DFT code, 2 runs (40 atoms): 14 to 119 s each on 16 vCPUs (AMD EPYC, Intel Xeon).", "r²SCAN single points of the bulk references in our DFT code (2 atoms): 4 s on 16 vCPUs (AMD EPYC)."]}